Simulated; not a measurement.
{"formula": "TaRhCu", "space_group": "Imm2", "property": "optical response and colour of a metal", "method": {"name": "r²SCAN", "program": "dft", "known_error": "In our tests on 21 metals, its reflectance near 633 nm missed the measured one by 4 percentage points in the median, but by 19 to 28 in copper, TiN and AuAl₂, and in an earlier test by 38 in VN."}, "notes": ["The spectrum is that of independent particles, without local fields or spin–orbit coupling. The free electrons' damping isn't calculated, but taken as 0.1 eV. The transitions between bands are smeared by 0.1 eV, and their lifetimes, which would smooth peaks and dips, are left out.", "A reflectance is a flat surface's at normal incidence, and the colour is that of its mirror reflection in daylight. They and ε are means over polarisations. The film is free-standing and has that mean ε, and the sunlight is AM1.5G. The sphere is far smaller than the wavelength, and a value for a range is a mean over photon energy. The dip is the lowest clear local minimum from 390 to 750 nm, and its place is only rough.", "r²SCAN puts the filled d bands of Cu too high, so any transitions from them begin too low, in a true metal by some tenths of an eV.", "The lowest plasmon is taken as the first energy at which ε₁ rises through zero with an ε₂ under 2, or under 5 if that zero is sharp. The strongest peak of energy loss can lie far higher. Over 8 eV ε₁ often grazes zero, so the plasmon can be many eV wide, and another zero could have counted. Its energy hasn't been tested against measurement."], "values": {"unscreened_plasma_energy_of_free_electrons_eV": 4.86, "least_unscreened_plasma_energy_over_polarisations_eV": 3.38, "polarisation_of_plasmon_and_onset": "along b", "lowest_plasmon_eV": 12.6, "interband_onset_eV": null, "reflectance_percent": {"450 nm": 52, "550 nm": 50, "633 nm": 51, "650 nm": 51}, "permittivity_at_633_nm": {"ε1": 9.5, "ε2": 19}, "dip_in_reflectance": {"wavelength_nm": 550, "reflectance_percent": 50}, "interband_ε2": {"0.5 eV": 18, "0.75 eV": 16, "1 eV": 16, "1.25 eV": 25, "1.5 eV": 28, "2 eV": 19, "3 eV": 23, "5 eV": 13}, "colour_CIELAB": {"L*": 76, "a*": 2, "b*": -2, "C*": 2}, "sunlight_absorbed_by_an_opaque_piece_percent": 46, "daylight_through_a_10_nm_film_percent": 21, "width_of_hyperbolic_range_eV": 0.0, "absorption_of_a_small_sphere_in_water_um2_per_um3": {"400 to 700 nm": 9.7, "700 to 1350 nm": 4.4}, "mean_interband_ε2_from_800_to_2500_nm": 20}, "structure": {"cell": {"a": 2.885, "b": 3.648, "c": 8.177}, "sites": [["Ta", "2a", 0, 0, 0], ["Rh", "2a", 0, 0, 0.3291], ["Cu", "2a", 0, 0, 0.6681]], "relaxed_in": "r²SCAN", "starting_structure": "a calculated one from the Alexandria database"}, "ground_state": {"method": "r²SCAN", "program": "dft", "energy_above_hull_meV_per_atom": 21, "magnetic_order": "none"}, "notes_on_the_results": {"notes": ["The free electrons' plasma energy is 4.86 eV (5.3 along a, 5.6 along b and 3.4 along c). The plasmon is given for light polarised along b, where the crystal conducts best. That polarisation's ε₁ first rises through zero at 0.94 eV, but with an ε₂ of 20 that is too damped to count as a plasmon. The lowest zero that is sharp, or has little loss, is the plasmon at 12.60 eV.", "Up to 8 eV, the mean ε₂ of the transitions between bands has local peaks of 28 at 1.4 eV and 25 at 2.7 eV. For light polarised along b, the ε₂ of the transitions between bands is already over 1 at 0.3 eV, the lowest energy that is looked at, so no onset is given. A clear window, in which it stays under 1 just above the plasmon, is looked for only where the plasmon lies under 5 eV.", "At 633 nm, by axis, ε is 13 + 22i along a, −2.7 + 18i along b and 18 + 17i along c. Depending on the polarisation, it reflects 51% along a, 55% along b and 47% along c, a contrast of 8 points.", "Between 0.5 and 5 eV, a small sphere of it in water absorbs with its most prominent peak at 0.91 eV, where its cross-section for each volume is 5.3 μm² per μm³ and ε is −2.6 + 12i for the polarisation that absorbs most. By 5 eV that cross-section has risen further, to 41. The sphere's plasmon needs ε₁ near −3.5 and a small ε₂.", "From 3.31 eV to 4.62 eV, ε₁ is negative for one polarisation and positive for another, and that is the widest of several such stretches. But to count as hyperbolic it has to be larger in size than ε₂ in both, and no such range is 0.05 eV wide. Within that stretch it comes nearest at 4.43 eV, where ε is −2.1 + 13i along a, 2.4 + 14i along b and −1.7 + 16i along c."]}, "run_times": {"this_property": ["r²SCAN single point with independent-particle optics (3 atoms, 1,536 k-points, 768-point k-mesh for the optics, 51 bands, k·p interpolation between the k-points): 49 s on 4 vCPUs (AMD EPYC)."]}}